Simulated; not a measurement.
{"formula": "ZrSn2", "space_group": "Fddd", "property": "dilute substitutional solute", "of": {"solute": "Mn"}, "method": {"name": "r²SCAN supercell, relaxed in a fixed cell and corrected for its strain", "program": "dft", "known_error": "In pure non-magnetic metals, plain r²SCAN missed 22 measured heats of solution by 0.13 eV on average and up to 0.5, 32 changes of volume by 0.6 Å³ and up to 3.8, with transition metals' the worst, and 18 bindings with a vacancy by 0.07 eV and up to 0.2, and all three heats at saturation were 0.3 to 0.7 eV too high; no compound was checked."}, "notes": ["One atom of Mn took the place of one of Sn or Zr in a supercell of 48 atoms that repeats every 11.2 Å, and the atoms were relaxed in the fixed cell. Each of two unlike sites was calculated.", "The values leave out spin–orbit coupling."], "caution": "The crystal's structure or ground state is in some doubt; see the notes after the results.", "structure": {"origin_choice": 2, "cell": {"a": 5.692, "b": 9.658, "c": 9.952}, "sites": [["Zr", "8a", 0.125, 0.125, 0.125], ["Sn", "16f", 0.125, 0.456, 0.125]], "relaxed_in": "r²SCAN", "starting_structure": "a calculated one from the Materials Project"}, "values": {"replaces": "Sn", "heat_of_solution_from_its_element_eV": 0.81, "chemical_potential_of_the_replaced_atom_for_that_heat_from_its_element_eV": -0.11, "heat_of_solution_at_saturation_eV": 0.91, "change_of_volume_Å3_per_solute_atom": -2.7, "solute_moment_μB": 4.2}, "ground_state": {"method": "r²SCAN", "program": "dft", "energy_above_hull_meV_per_atom": 0, "magnetic_order": "none"}, "notes_on_the_results": {"notes": ["Its heat of solution on Sn is 0.81 eV, counted from antiferromagnetic δ-Mn (space group Im-3m, lower in r²SCAN than its usual form). That is for the growth of the host that favours the solute most, with a chemical potential, counted from the element at 0 K, of −0.11 eV for Sn, in equilibrium with solid Zr₅Sn₄ from the Materials Project. The heat would be 0.96 eV on Zr, in the growth that favours each. So those differences needn't be site preferences. The Mn prefers the site of Sn to that of Zr by 0.38 eV where the host is grown poorest in Sn, and the site of Sn to that of Zr by 0.04 eV where it is poorest in Zr. At saturation the heat on Sn is 0.91 eV, with chemical potentials, counted from the elements at 0 K, of −0.05 eV for Mn and −0.07 eV for Sn, in equilibrium with solid ZrMnSn from our own calculations. That heat depends on how stable solid ZrMnSn really is, for which only a predicted structure was used. The higher the heat at saturation, the less dissolves.", "With the Mn on Sn, relaxing moves the nearest atoms: 5 Zr by 0.05 Å outwards on average; 5 Sn by 0.10 to 0.20 Å inwards. The Mn ends 0.05 Å off the site, and as nearest neighbours has 5 Sn at 2.86 to 3.11 Å and 5 Zr at 3.04 to 3.29 Å. By the cell's stress and the host's bulk modulus, each atom of Mn would shrink the crystal by 2.7 Å³, or 12% of a mean atom's volume. The Mn has a moment of 4.22 μB. A real solute's may fluctuate or be screened, which this calculation can't show, and its size and heat depend on it. The cell has a net moment of 4.20 μB, along the solute's.", "On Zr the Mn would change the volume by −2.3 Å³, has a moment of 4.00 μB, and has 10 Sn at 2.92 to 3.31 Å.", "No site between the atoms was calculated. Each cell was relaxed again after the Mn had been pushed 0.3 Å off its place, so that no symmetry could hold it. That gained no more than 0.02 eV. A lower form may still have been missed. Zero-point motion and the entropy of vibrations are left out.", "The remaining notes are on the crystal's structure and ground state.", "Learned potentials relaxed some other structures of this formula and put them higher, and DFT didn't calculate them, so one may still be lower."]}, "run_times": {"this_property": ["Choice of a supercell: 3 s on 16 vCPUs (AMD EPYC).", "r²SCAN single point, 3 runs (6 atoms, 10×10×10 k-mesh): 19 s each on 4 vCPUs, summing to 57 s.", "r²SCAN single point, 4 runs (48 atoms, spin-polarised): from 39 s (16 k-points) to 4.6 min (5×5×5 k-mesh) on 16 vCPUs (AMD EPYC), summing to 9.2 min.", "r²SCAN relaxation in a fixed cell, 8 runs (48 atoms, 16 k-points): from 24 s (4 steps) to 2.2 min (spin-polarised, 6 steps) on 16 vCPUs (AMD EPYC), summing to 9.8 min.", "Together these used 5.1 vCPU-hours.", "Its runs, timed or not, include those on the perfect crystal, but not any shared ones behind its elements' energies and its competing phases."]}}